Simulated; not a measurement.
{"formula": "C30H26F8S2", "space_group": "P-1", "property": "effective masses", "method": {"name": "r²SCAN+rVV10 without spin–orbit coupling or phonons, as the bare bands' conductivity masses, averaged over each edge's carriers at 300 K", "program": "The DFT code and BoltzTraP2 26.3.1"}, "notes": ["A carrier's mass is the harmonic mean over directions.", "The distance to the next band is the least at one k-point, among the states within 0.1 eV of the edge.", "Values are capped at 50 mₑ. A heavier mass is only rough, and the interpolation's noise can make it far too light.", "Coordinates of k are in the reciprocal axes of the conventional cell.", "The remaining notes are on the crystal's structure and ground state.", "In a crystal of molecules, the gap in r²SCAN+rVV10 was typically 35 to 45% narrower than by G₀W₀ in our tests."], "values": {"electron_mass_mₑ": 4.3, "electron_masses_by_direction_mₑ": {"along a": 1.4, "at 4° from c": "over 50", "at 2° from the normal to the ac plane": "over 50"}, "electron_density_of_states_mass_mₑ": 5.8, "effective_density_of_conduction_states_at_300_K_per_cm3": 3.5e+20, "conduction_bottom_at": "Γ", "distance_to_the_next_conduction_band_eV": 1.25, "hole_mass_mₑ": 3.4, "hole_masses_by_direction_mₑ": {"along a": 1.4, "at 10° from the normal to the ac plane": 5.4, "normal to the ab plane": "over 50"}, "hole_density_of_states_mass_mₑ": 3.6, "effective_density_of_valence_states_at_300_K_per_cm3": 1.7e+20, "valence_top_at": "zone-boundary point k = (0.5, 0, −0.5)", "distance_to_the_next_valence_band_eV": 0.62}, "structure": {"cell": {"a": 4.474, "b": 10.56, "c": 13.335, "alpha": 98.66, "beta": 93.62, "gamma": 100.28}, "sites": [["C", "2i", 0.0128, 0.1274, 0.4977], ["C", "2i", 0.2009, 0.9586, 0.5728], ["C", "2i", 0.2156, 0.0925, 0.5708], ["C", "2i", 0.2315, 0.905, 0.7492], ["C", "2i", 0.2396, 0.8458, 0.9256], ["C", "2i", 0.2054, 0.6451, 0.2471], ["C", "2i", 0.2847, 0.535, 0.2788], ["C", "2i", 0.3356, 0.3238, 0.6005], ["C", "2i", 0.3792, 0.9026, 0.6484], ["C", "2i", 0.3556, 0.7695, 0.2904], ["C", "2i", 0.402, 0.7928, 0.0097], ["C", "2i", 0.4078, 0.8527, 0.8301], ["C", "2i", 0.407, 0.2091, 0.6315], ["C", "2i", 0.405, 0.6477, 0.9843], ["C", "2i", 0.482, 0.4482, 0.6449], ["H", "2i", -0.0002, 0.8469, 0.734], ["H", "2i", 0.0124, 0.7848, 0.9048], ["H", "2i", 0.2022, 0.9437, 0.9554], ["H", "2i", 0.2072, 1.005, 0.7785], ["H", "2i", 0.1727, 0.5909, 0.9689], ["H", "2i", 0.2879, 0.811, 0.0791], ["H", "2i", 0.3885, 0.8014, 0.6172], ["H", "2i", 0.3669, 0.0844, 0.1498], ["H", "2i", 0.3634, 0.1525, 0.973], ["H", "2i", 0.4478, 0.7559, 0.7982], ["H", "2i", 0.3851, 0.0466, 0.3392], ["H", "2i", 0.474, 0.3752, 0.0828], ["H", "2i", 0.4823, 0.3865, 0.9528], ["S", "2i", 0.0551, 0.2957, 0.5009], ["F", "2i", -0.0255, 0.6304, 0.1754], ["F", "2i", 0.1337, 0.4167, 0.2369], ["F", "2i", 0.2488, 0.8659, 0.2542], ["F", "2i", 0.3972, 0.5521, 0.6134]], "relaxed_in": "r²SCAN+rVV10", "starting_structure": "a measured one from the Crystallography Open Database"}, "ground_state": {"method": "r²SCAN+rVV10", "program": "dft", "energy_above_hull_meV_per_atom": 197, "magnetic_order": "none"}, "notes_on_the_results": {"notes": ["Electrons, whose edge lies at Γ: 1.45 mₑ along a, 200 at 4° from c and 1100 at 2° from the normal to the ac plane, with a harmonic mean of 4.31. Their density-of-states mass, with all bands and valleys, is 5.81 mₑ. At the edge's own wavevector, the next band lies 1.35 eV higher. Among the states within 0.1 eV of the edge, that vertical distance falls to about 1.25 eV.", "Holes, whose edge lies at the zone-boundary point k = (0.5, 0, −0.5): 1.41 mₑ along a, 5.43 at 10° from the normal to the ac plane and 1400 normal to the ab plane, with a harmonic mean of 3.36. Their density-of-states mass, with all bands and valleys, is 3.56 mₑ. At the edge's own wavevector, the next band lies 0.72 eV lower. Among the states within 0.1 eV of the edge, that vertical distance falls to about 0.62 eV.", "The remaining notes are on the crystal's structure and ground state.", "Its volume ends 5% smaller than in the measured structure from which it began. The calculation leaves out thermal and zero-point expansion."], "on_the_method": {"known_error": "We have no test on crystals of molecules or on bands as narrow as its electrons' and holes', whose masses depend strongly on the functional, and whose real carriers often hop as small polarons."}}, "run_times": {"this_property": ["r²SCAN+rVV10 single point with band energies, 5 runs (66 atoms, 20 k-points): from 14 s (bands at 55 k-points) to 1.9 min (bands at 292 k-points) on 16 vCPUs, summing to 5.7 min.", "BoltzTraP2, band interpolation and Boltzmann transport (66 atoms, 2 bands, 369 irreducible k-points): 5 s on 4 vCPUs (AMD EPYC).", "Together these used 91 vCPU-minutes."]}}